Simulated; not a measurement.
{"formula": "La2ScPd4Sb3", "space_group": "P-4m2", "property": "Bader charges", "method": {"name": "r²SCAN, with Bader's analysis of the density", "program": "our DFT code", "known_error": "In our tests on over 100 crystals, our DFT code's and VASP's mean charges of an element differed by 0.01 e in the median, and by about 0.3 e at most, in perchlorates, where our DFT code's match a calculation with all the electrons."}, "notes": ["Sites are numbered by element in the order of the structure's list, and are given only where an element's atoms differ by 0.05 e or more.", "A Bader charge is not an oxidation state: in a salt it's usually smaller, and in an alloy it also counts how the atoms share the space.", "Our own script averages the atoms' charges, and gives any maximum of the density on a bond between two like atoms of a non-metal or metalloid to those atoms.", "Electrons between the atoms, as in an electride, count as an atom's unless the density has a maximum there.", "The values leave out spin–orbit coupling."], "structure": {"cell": {"a": 4.471, "c": 11.355}, "sites": [["La", "2g", 0, 0.5, 0.2741], ["Sc", "1a", 0, 0, 0], ["Pd", "1c", 0.5, 0.5, 0.5], ["Pd", "1d", 0, 0, 0.5], ["Pd", "2g", 0, 0.5, 0.8639], ["Sb", "1b", 0.5, 0.5, 0], ["Sb", "2g", 0, 0.5, 0.6331]], "relaxed_in": "r²SCAN", "starting_structure": "a calculated one from the Alexandria database"}, "values": {"mean_charges_e": {"La": 1.56, "Sc": 1.51, "Pd": -0.89, "Sb": -0.35}, "charges_of_unlike_sites_e": {"Pd1": -0.6, "Pd2": -0.57, "Pd3": -1.2, "Sb1": -0.49, "Sb2": -0.28}, "mean_basin_volumes_Å3": {"La": 23.4, "Sc": 12.6, "Pd": 22.7, "Sb": 25.6}}, "ground_state": {"method": "r²SCAN", "program": "our DFT code", "energy_above_hull_meV_per_atom": 113, "magnetic_order": "none"}, "run_times": {"this_property": ["Our DFT code, r²SCAN single point with Bader charges (10 atoms, 384 k-points): 67 s on 4 vCPUs (Intel Xeon)."]}}